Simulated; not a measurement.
{"formula": "La3Mo2O10", "space_group": "P1", "property": "surface energy and band edges", "of": {"face": "(1 0 0)", "terminations": ["half a plane of O, with La at 0.59 Å beneath it as cut", "half a plane of O, with La at 0.50 Å beneath it as cut"]}, "method": {"name": "r²SCAN+U (U = 2.7 eV on Mo) on a slab", "program": "dft"}, "notes": ["Those differ slightly, which adds to the error of any difference between the runs, and can by itself fail a check.", "The cut leaves half of one plane on each side, and a face that ends in a whole plane can have very different values.", "The cut breaks 17.7 La–O (2.45 to 2.74 Å) bonds per nm², for the two new faces together.", "The slab's two sides differ, so its energy and stress are their means, and any pair of numbers is in the order of the terminations.", "With a U, the d or f electrons at a face may have several states, and no other was sought.", "The slab is bare and stoichiometric. A learned potential (PET-OMat) chose its cut.", "The remaining notes are on the crystal's structure and ground state.", "The gap in r²SCAN+U may be too narrow, but a U on Mo or W can also open a gap in a crystal that is really a metal.", "r²SCAN+U can choose the wrong magnetic order, or give one to a crystal that really has none.", "A U can give moments to a compound with one d electron that really has none, as it does the metal SrVO₃, and VO₂, whose ions really pair."], "caution": "Some of these results are doubtful; see the notes after them.", "values": {"mean_surface_energy_J_per_m2": null, "ionisation_energy_eV": null, "electron_affinity_eV": null}, "structure": {"cell": {"a": 5.535, "b": 6.473, "c": 7.043, "alpha": 83.47, "beta": 67.57, "gamma": 67.51}, "sites": [["La", "1a", 0, 0, 0], ["La", "1a", 0.241, 0.4242, 0.2129], ["La", "1a", 0.6198, 0.2162, 0.5927], ["Mo", "1a", 0.439, 0.853, 0.3789], ["Mo", "1a", 0.8017, 0.568, 0.8275], ["O", "1a", 0.106, 0.378, 0.8888], ["O", "1a", 0.1173, 0.0573, 0.3198], ["O", "1a", 0.3616, 0.951, 0.6387], ["O", "1a", 0.3872, 0.5741, 0.4346], ["O", "1a", 0.4366, 0.7033, 0.011], ["O", "1a", 0.5784, 0.1289, 0.2955], ["O", "1a", 0.6661, 0.2959, 0.901], ["O", "1a", 0.8083, 0.7141, 0.1943], ["O", "1a", 0.8521, 0.4982, 0.5742], ["O", "1a", 0.8555, 0.8284, 0.7761]], "relaxed_in": "r²SCAN+U (U = 2.7 eV on Mo)", "starting_structure": "a calculated one from the Alexandria database", "slab": {"atoms": 75, "thickness_A": 23.8, "surface_cell": {"a": 6.47, "b": 7.04, "gamma": 83.5}}}, "ground_state": {"method": "r²SCAN+U", "program": "dft", "energy_above_hull_meV_per_atom": 47, "magnetic_order": "ferromagnetic", "kind_of_order_is_decided_in_this_method": false}, "notes_on_the_results": {"notes": ["As cut, the slab has an electric field inside, from a polar cut or from charge that passes between its sides, and it wasn't relaxed. Another termination of this face needn't have one. Such a field tilts a slab's levels, and makes its energy depend on its thickness. So its figures are unreliable, and none is given as a value.", "The remaining notes are on the crystal's structure and ground state.", "Learned potentials relaxed some other structures of this formula and put them higher, and DFT didn't calculate them, so one may still be lower.", "The magnetic order is undecided, since the lowest states are too close to rank with confidence.", "The gap depends on the order: in r²SCAN+U and on the same k-points, another state, with opposed spins and no net moment, has a gap that is 0.07 eV wider."], "on_the_method": {"known_error": "None applies, since it gives no value."}}, "run_times": {"this_property": ["The learned potential PET-OMat, first guess at the structure, which DFT may not use (15 atoms): 10 s on 4 vCPUs (AMD EPYC).", "The learned potential PET-OMat, screening and relaxations of candidate slabs, 5 runs (at most 96 atoms): from 2.6 min (1 face) to 11 min (17 faces) on 16 vCPUs (AMD EPYC), summing to 22 min.", "r²SCAN+U single point, 21 runs (spin-polarised): from 15 s (15 atoms, 64 k-points) to 9.9 min (150 atoms, 12 k-points, cell with vacuum) on 16 vCPUs (AMD EPYC), summing to 57 min.", "r²SCAN+U single point, 3 runs (spin-polarised, cell with vacuum): from 27 min (75 atoms, 72 k-points) to 2.7 h (150 atoms, 40 k-points) on 32 vCPUs, summing to 3.7 h.", "r²SCAN+U single point, 4 runs (spin-polarised, cell with vacuum): from 13 min (45 atoms, 80 k-points) to 69 min (90 atoms, 54 k-points) on 32 vCPUs, summing to 2.1 h.", "r²SCAN+U single point, 3 runs (spin-polarised, cell with vacuum): from 5.0 min (45 atoms, 12 k-points) to 42 min (75 atoms, 12 k-points) on 16 vCPUs (AMD EPYC), summing to 56 min.", "r²SCAN+U relaxation in a fixed cell (60 atoms, 6 k-points, spin-polarised, cell with vacuum, 9 steps): 20 min on 16 vCPUs (AMD EPYC).", "r²SCAN+U relaxation in a fixed cell, 4 runs (spin-polarised): from 40 s (15 atoms, 64 k-points, 9 steps) to 11 min (90 atoms, 6 k-points, cell with vacuum, 12 steps) on 16 vCPUs (AMD EPYC), summing to 19 min.", "r²SCAN+U relaxation in a fixed cell (150 atoms, 6 k-points, spin-polarised, cell with vacuum, 9 steps): 11 min on 32 vCPUs (AMD EPYC).", "r²SCAN+U single point with band energies, 2 runs (bands at 17 k-points, spin-polarised, cell with vacuum): 7.1 min (90 atoms, 15 k-points) and 18 min (150 atoms, 12 k-points) on 16 vCPUs (AMD EPYC).", "r²SCAN+U single point with band energies (15 atoms, 36 k-points, bands at 1 k-point, spin-polarised): 32 s on 4 vCPUs (AMD EPYC).", "HSE06 single point with band energies (15 atoms, 36 k-points, bands at 4 k-points, spin-polarised): 77 s on 16 vCPUs (AMD EPYC).", "PBEsol+U single point, 2 runs (15 atoms, 12 k-points, spin-polarised): 12 to 13 s each on 4 vCPUs (AMD EPYC).", "PBEsol+U search for the lowest filling of the orbitals (15 atoms, 12 k-points, spin-polarised, light settings): 62 s on 4 vCPUs (AMD EPYC).", "HSE06 single point with band energies (15 atoms, 36 k-points, bands at 4 k-points, spin-polarised): 5.5 min on 16 vCPUs (AMD EPYC).", "HSE06 single point, unfinished (60 atoms, 6 k-points, spin-polarised, cell with vacuum): 13 h on 16 vCPUs (AMD EPYC).", "Together these used 448 vCPU-hours.", "These runs were for 6 cuts of its faces together."]}}